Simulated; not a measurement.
{"formula": "KGdHgTe3", "space_group": "Cmcm", "property": "band gap", "method": {"name": "HSE06, without phonons or spin–orbit coupling, but for the values that name the coupling", "program": "dft", "known_error": "In our tests on 150 semiconductors to which it gave 1 to 4 eV, HSE06 missed the measured gap by 0.3 eV on average, and was up to about 1 eV too narrow in ionic ones."}, "notes": ["Whether the gap is direct is judged in the zone of the magnetic cell, which is twice as large as the crystal's primitive cell and folds its bands.", "That is with the moments along c, and is only an estimate, since a magnet's band edges may be other states in the two methods.", "The remaining notes are on the crystal's structure and ground state.", "r²SCAN+rVV10 can choose the wrong magnetic order, or give one to a crystal that really has none."], "caution": "The crystal's structure or ground state is in some doubt; see the notes after the results.", "values": {"band_gap_eV": 1.64, "gap_type": "direct", "least_direct_gap_eV": 1.64, "band_gap_with_spin_orbit_eV": 1.43}, "structure": {"cell": {"a": 4.465, "b": 15.477, "c": 11.737}, "sites": [["K", "4c", 0, 0.2425, 0.25], ["Gd", "4a", 0, 0, 0], ["Hg", "4c", 0, 0.5392, 0.25], ["Te", "4c", 0, 0.9214, 0.25], ["Te", "8f", 0, 0.3635, 0.55]], "relaxed_in": "r²SCAN+rVV10", "starting_structure": "a calculated one from the Open Quantum Materials Database"}, "ground_state": {"method": "r²SCAN+rVV10", "program": "dft", "energy_above_hull_meV_per_atom": 10, "band_gap_eV": 1.27, "band_gap_with_spin_orbit_eV": 1.07, "magnetic_order": "antiferromagnetic"}, "notes_on_the_results": {"notes": ["The gap with spin–orbit coupling is HSE06's, less the 0.21 eV that the coupling takes from the gap in r²SCAN+rVV10 on this structure.", "The remaining notes are on the crystal's structure and ground state.", "The ground state's band edges weren't searched for again with spin–orbit coupling, so its gap with that may be too wide."]}, "run_times": {"this_property": ["HSE06 single point with band energies (24 atoms, 12 k-points, bands at 7 k-points, spin-polarised): 88 s on 32 vCPUs (Intel Xeon).", "PBEsol+U single point (24 atoms, 4 k-points, spin-polarised): 28 s on 4 vCPUs (Intel Xeon).", "HSE06 single point (24 atoms, 12 k-points, spin-polarised): 64 s on 32 vCPUs (Intel Xeon).", "Together these used 83 vCPU-minutes."]}}